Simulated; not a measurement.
{"formula": "Cu2HgSnSeS3", "space_group": "Cm", "property": "point defect", "of": {"defect": "S on Se's site"}, "method": {"name": "HSE06 supercell at one k-point, with the atoms held where r²SCAN left them after a search in PBEsol, and corrected for its size", "program": "VASP 6.6.1, with our DFT code for the band gap and the permittivities, and pydefect 0.10.1 for the correction", "known_error": "This sort of defect wasn't checked systematically, but donors' levels deeper than 0.1 eV were 0.3 eV from measured ones on average, and anion vacancies' 0.5 eV; those tests had no host whose gap r²SCAN closes."}, "notes": ["Charges from +2 to −2 were calculated, in a supercell of 48 atoms whose images lie 10.5 Å apart. There, at one mean-value k-point, away from Γ, VASP relaxed 15 defect structures with PBEsol, and then, with r²SCAN, the best at each charge that the defect held. A relaxation stops, often at its first step in the second functional, once it is predicted to gain under 4 meV more in the first or 8 meV in the second, and that gain is counted. One that runs out of steps may have up to 50 meV left. The size correction (after Kumagai and Oba) uses a static permittivity of 14.2 to 17.0 by axis, from our DFT code's perturbation theory with r²SCAN. That functional gives this crystal next to no gap, so the permittivity is a rough one, from a coarse k-mesh that avoids the points of high symmetry.", "An electron that might trap itself beside it wasn't sought. Only the nearest neighbours are listed, so longer bonds may be left out.", "The remaining notes are on the crystal's structure and ground state.", "r²SCAN puts Cu's and Ag's filled d levels too high, so such a compound's gap is typically 0.6 to 1.1 eV too narrow, and can close."], "caution": "Some of these results are doubtful; see the notes after them.", "values": {"host_band_gap_eV": 0.62, "stable_charges": [0], "transition_levels": []}, "structure": {"cell": {"a": 7.993, "b": 7.996, "c": 6.811, "beta": 125.59}, "sites": [["Cu", "4b", 0, 0.2354, 0], ["Hg", "2a", 0.4927, 0, 0.4815], ["Sn", "2a", 0.9855, 0, 0.4834], ["Se", "2a", 0.3779, 0, 0.7762], ["S", "2a", 0.8892, 0, 0.7654], ["S", "4b", 0.351, 0.2607, 0.2053]], "relaxed_in": "r²SCAN", "starting_structure": "a calculated one from the Open Quantum Materials Database"}, "ground_state": {"method": "r²SCAN", "program": "our DFT code", "energy_above_hull_meV_per_atom": 26, "magnetic_order": "none"}, "notes_on_the_results": {"notes": ["VASP then ran HSE06 on one of the defect's structures and on the perfect cell, with the atoms held. Those are the states that were stable in r²SCAN or might become so, and the hybrid hasn't tested any other charge. The valence-band top is the perfect cell's highest level, moved by r²SCAN's step from its k-point to the true top, and the gap of 0.6 eV is HSE06's by our DFT code. Spin–orbit coupling is left out, and may narrow that gap by up to a few tenths of an eV.", "The defect is neutral at every Fermi level, with no level found in the gap. No positive state was found to be stable in the gap. No negative state was found to be stable in the gap.", "Counting from the valence-band top, the study from r²SCAN's energies, in the same gap, has no level in the gap.", "At a charge of 0, it has 2 Cu at 2.33 Å, 1 Sn at 2.46 Å and 1 Hg at 2.59 Å, where Se had 2 Cu at 2.45 Å, 1 Sn at 2.56 Å and 1 Hg at 2.65 Å.", "In r²SCAN the crystal's bands meet or nearly do, so its step to the valence-band top is rough."]}, "run_times": {"this_property": ["Our DFT code, r²SCAN single point (8 atoms, 60 k-points): 6 s on 4 vCPUs (AMD EPYC).", "Our DFT code, HSE06 single point with band energies, 2 runs (8 atoms, 80 k-points): 1.7 min (bands at 5 k-points) and 2.6 min (bands at 2 k-points) on 16 vCPUs (Intel Xeon).", "Our DFT code, HSE06 single point (8 atoms, 80 k-points): 80 s on 16 vCPUs (Intel Xeon).", "Our DFT code, r²SCAN single point with band energies (8 atoms, 5×5×5 k-mesh, bands at 4 k-points): 12 s on 4 vCPUs (AMD EPYC).", "Our DFT code, r²SCAN DFPT permittivity and Born charges with their ground state (8 atoms, 48 k-points): 3.1 min on 16 vCPUs (Intel Xeon).", "Our DFT code, r²SCAN DFPT Γ-point phonons with their ground state (8 atoms, 48 k-points): 11 min on 16 vCPUs (Intel Xeon).", "pydefect, finite-size charge corrections, 12 runs: 2 s each on 4 vCPUs (AMD EPYC), summing to 24 s.", "Its runs, timed or not, include those on the perfect crystal, and the semilocal search for the defect's structures."]}}